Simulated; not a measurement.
{"series": "A molecule breaks one of its bonds on a bare surface (the surface: bare WC(0001), ending in W)", "what_changes": "the etchant", "about": "These values are gathered from the members' own records, and the series may have further members that aren't given here. A pair of members is compared in the methods that have both. The methods disagree on it if two put it in opposite orders, each by more than any stated margin, and it's otherwise too close to tell if one is within that margin. Signs are counted likewise. A percentage is null where the mean size is within the margin. Agreement between methods doesn't show that they're right.", "quantities": [{"quantity": "the barrier from the lowest earlier minimum on the surface to the saddle, in eV", "methods_and_checks": ["Plane-wave PAW DFT on slabs in the DFT code, with no zero-point terms. A learned potential proposed the structures, r²SCAN+rVV10 converged them, and any other method is a single point on those. This sort of step hasn't been checked against measurements. Where 17 saddles from the same search were set against experiments, mostly for small molecules on silicon and metals, r²SCAN+rVV10's energy from the gas was off by 0.38 eV on average (70% of their mean size), and too low in 16. In a related check of 14 measured bonds of H, O, Cl and I atoms to metals, r²SCAN+rVV10 overbound by a mean 12% (28% in the four with a halogen), where RPBE erred by 5%. RPBE has no dispersion term, so can put a state that dispersion binds, as it does a large adsorbed molecule, far too high. The methods' agreement is therefore also counted without it."], "members": [{"member": "CCl₄", "note": "A path with no barrier was found."}, {"member": "CF₄", "note": "Its path leads to CF₃ (on 3 W) + F (on 1 W), in a form 0.61 eV above the lowest product found in r²SCAN+rVV10. The barrier to that one wasn't calculated.", "r²SCAN+rVV10": 1.45, "rev-vdW-DF2": 1.23, "RPBE": 1.41}, {"member": "CHF₃", "r²SCAN+rVV10": 1.28, "rev-vdW-DF2": 1.15, "RPBE": 1.33}, {"member": "CH₃Cl", "r²SCAN+rVV10": 0.26, "rev-vdW-DF2": 0.22, "RPBE": 0.34}, {"member": "CH₃F", "note": "Its own record lists a doubt. Its saddle is very loose, or another motion's. At its highest saddle the molecule is also losing an H, so that isn't the saddle of the named bond's plain splitting. Its path leads to CH₂ (on 3 W) + F (on 1 W) + H (on 3 W), in a form 0.75 eV above the lowest product found in r²SCAN+rVV10. The barrier to that one wasn't calculated.", "r²SCAN+rVV10": 0.86, "rev-vdW-DF2": 0.79, "RPBE": 1.02}, {"member": "ClF₃", "note": "A path with no barrier was found."}, {"member": "Cl₂", "note": "A path with no barrier was found."}, {"member": "HBr", "note": "A path with no barrier was found."}, {"member": "HCl", "note": "A path with no barrier was found."}, {"member": "HF", "note": "Its path leads to F (on 1 W) + H (on 3 W), in a form 0.75 eV above the lowest product found in r²SCAN+rVV10. The barrier to that one wasn't calculated.", "r²SCAN+rVV10": 0.09, "rev-vdW-DF2": 0.06, "RPBE": 0.12}, {"member": "NF₃", "note": "Its path leads to F (on 3 W) + NF₂ (on 1 W), in a form 5.73 eV above the lowest product found in r²SCAN+rVV10 (one with other fragments). The barrier to that one wasn't calculated.", "r²SCAN+rVV10": 0.13, "rev-vdW-DF2": -0.02, "RPBE": 0.06}, {"member": "SF₆", "note": "Its own record lists a doubt. Its path leads to 3 F (each on 1 W) + SF₃ (near the surface, with no covalent bond to it), in a form 2.77 eV above the lowest product found in r²SCAN+rVV10. The barrier to that one wasn't calculated.", "r²SCAN+rVV10": 0.19, "rev-vdW-DF2": -0.01, "RPBE": 0.37}, {"member": "XeF₂", "note": "A path with no barrier was found."}], "agreement": {"margin": 0.03, "all methods but RPBE": {"on_each_member's_sign": {"agree": 5, "disagree": 0, "too_close_to_tell": 2}, "on_each_pair's_order": {"agree": 18, "disagree": 2, "too_close_to_tell": 1}}, "all methods": {"on_each_member's_sign": {"agree": 5, "disagree": 0, "too_close_to_tell": 2}, "on_each_pair's_order": {"agree": 17, "disagree": 2, "too_close_to_tell": 2}}, "rev-vdW-DF2 against r²SCAN+rVV10": {"on_each_member's_sign": {"agree": 5, "disagree": 0, "too_close_to_tell": 2}, "on_each_pair's_order": {"agree": 18, "disagree": 2, "too_close_to_tell": 1}, "mean_difference": -0.12, "mean_absolute_difference_as_percent_of_the_mean_size": 19.7, "mean_absolute_difference_in_changes_between_members_as_percent_of_their_mean_size": 13.8}, "RPBE against r²SCAN+rVV10": {"on_each_member's_sign": {"agree": 7, "disagree": 0}, "on_each_pair's_order": {"agree": 19, "disagree": 1, "too_close_to_tell": 1}, "mean_difference": 0.0557, "mean_absolute_difference_as_percent_of_the_mean_size": 14.3, "mean_absolute_difference_in_changes_between_members_as_percent_of_their_mean_size": 17.0}}}, {"quantity": "the largest rise on the whole way from the reactants to the products, any desorption included, in eV", "methods_and_checks": ["Plane-wave PAW DFT on slabs in the DFT code, with no zero-point terms. A learned potential proposed the structures, r²SCAN+rVV10 converged them, and any other method is a single point on those. This sort of step hasn't been checked against measurements. Where 17 saddles from the same search were set against experiments, mostly for small molecules on silicon and metals, r²SCAN+rVV10's energy from the gas was off by 0.38 eV on average (70% of their mean size), and too low in 16. In a related check of 14 measured bonds of H, O, Cl and I atoms to metals, r²SCAN+rVV10 overbound by a mean 12% (28% in the four with a halogen), where RPBE erred by 5%. RPBE has no dispersion term, so can put a state that dispersion binds, as it does a large adsorbed molecule, far too high. The methods' agreement is therefore also counted without it."], "members": [{"member": "CCl₄", "note": "A path with no barrier was found. The rise from the adsorbed complex is unknown."}, {"member": "CF₄", "note": "Its path leads to CF₃ (on 3 W) + F (on 1 W), in a form 0.61 eV above the lowest product found in r²SCAN+rVV10. The barrier to that one wasn't calculated.", "r²SCAN+rVV10": 1.45, "rev-vdW-DF2": 1.23, "RPBE": 1.57}, {"member": "CHF₃", "r²SCAN+rVV10": 1.28, "rev-vdW-DF2": 1.15, "RPBE": 1.56}, {"member": "CH₃Cl", "r²SCAN+rVV10": 0.26, "rev-vdW-DF2": 0.22, "RPBE": 0.34}, {"member": "CH₃F", "note": "Its own record lists a doubt. Its saddle is very loose, or another motion's. At its highest saddle the molecule is also losing an H, so that isn't the saddle of the named bond's plain splitting. Its path leads to CH₂ (on 3 W) + F (on 1 W) + H (on 3 W), in a form 0.75 eV above the lowest product found in r²SCAN+rVV10. The barrier to that one wasn't calculated.", "r²SCAN+rVV10": 0.86, "rev-vdW-DF2": 0.79, "RPBE": 1.13}, {"member": "ClF₃", "note": "No saddle was found. Its own record lists a doubt.", "r²SCAN+rVV10": 0.0}, {"member": "Cl₂", "note": "No saddle was found.", "r²SCAN+rVV10": 0.0}, {"member": "HBr", "note": "No saddle was found.", "r²SCAN+rVV10": 0.0}, {"member": "HCl", "note": "No saddle was found.", "r²SCAN+rVV10": 0.0}, {"member": "HF", "note": "Its path leads to F (on 1 W) + H (on 3 W), in a form 0.75 eV above the lowest product found in r²SCAN+rVV10. The barrier to that one wasn't calculated.", "r²SCAN+rVV10": 0.09, "rev-vdW-DF2": 0.06, "RPBE": 0.12}, {"member": "NF₃", "note": "Its path leads to F (on 3 W) + NF₂ (on 1 W), in a form 5.73 eV above the lowest product found in r²SCAN+rVV10 (one with other fragments). The barrier to that one wasn't calculated.", "r²SCAN+rVV10": 0.13, "rev-vdW-DF2": 0.0, "RPBE": 0.21}, {"member": "SF₆", "note": "Its own record lists a doubt. Its path leads to 3 F (each on 1 W) + SF₃ (near the surface, with no covalent bond to it), in a form 2.77 eV above the lowest product found in r²SCAN+rVV10. The barrier to that one wasn't calculated.", "r²SCAN+rVV10": 0.19, "rev-vdW-DF2": 0.0, "RPBE": 0.54}, {"member": "XeF₂", "note": "No saddle was found.", "r²SCAN+rVV10": 0.0}], "agreement": {"margin": 0.03, "all methods but RPBE": {"on_each_member's_sign": {"agree": 5, "disagree": 0, "too_close_to_tell": 2}, "on_each_pair's_order": {"agree": 18, "disagree": 2, "too_close_to_tell": 1}}, "all methods": {"on_each_member's_sign": {"agree": 5, "disagree": 0, "too_close_to_tell": 2}, "on_each_pair's_order": {"agree": 16, "disagree": 3, "too_close_to_tell": 2}}, "rev-vdW-DF2 against r²SCAN+rVV10": {"on_each_member's_sign": {"agree": 5, "disagree": 0, "too_close_to_tell": 2}, "on_each_pair's_order": {"agree": 18, "disagree": 2, "too_close_to_tell": 1}, "mean_difference": -0.116, "mean_absolute_difference_as_percent_of_the_mean_size": 19.0, "mean_absolute_difference_in_changes_between_members_as_percent_of_their_mean_size": 13.2}, "RPBE against r²SCAN+rVV10": {"on_each_member's_sign": {"agree": 7, "disagree": 0}, "on_each_pair's_order": {"agree": 19, "disagree": 1, "too_close_to_tell": 1}, "mean_difference": 0.173, "mean_absolute_difference_as_percent_of_the_mean_size": 28.4, "mean_absolute_difference_in_changes_between_members_as_percent_of_their_mean_size": 22.0}}}, {"quantity": "the saddle's energy from the gas, in eV", "methods_and_checks": ["Plane-wave PAW DFT on slabs in the DFT code, with no zero-point terms. A learned potential proposed the structures, r²SCAN+rVV10 converged them, and any other method is a single point on those. This sort of step hasn't been checked against measurements. Where 17 saddles from the same search were set against experiments, mostly for small molecules on silicon and metals, r²SCAN+rVV10's energy from the gas was off by 0.38 eV on average (70% of their mean size), and too low in 16. In a related check of 14 measured bonds of H, O, Cl and I atoms to metals, r²SCAN+rVV10 overbound by a mean 12% (28% in the four with a halogen), where RPBE erred by 5%. RPBE has no dispersion term, so can put a state that dispersion binds, as it does a large adsorbed molecule, far too high. The methods' agreement is therefore also counted without it."], "members": [{"member": "CCl₄", "note": "A path with no barrier was found."}, {"member": "CF₄", "note": "Its path leads to CF₃ (on 3 W) + F (on 1 W), in a form 0.61 eV above the lowest product found in r²SCAN+rVV10. The barrier to that one wasn't calculated.", "r²SCAN+rVV10": 1.22, "rev-vdW-DF2": 1.09, "RPBE": 1.57}, {"member": "CHF₃", "r²SCAN+rVV10": 1.01, "rev-vdW-DF2": 0.99, "RPBE": 1.56}, {"member": "CH₃Cl", "r²SCAN+rVV10": -0.47, "rev-vdW-DF2": -0.44, "RPBE": 0.29}, {"member": "CH₃F", "note": "Its own record lists a doubt. Its saddle is very loose, or another motion's. At its highest saddle the molecule is also losing an H, so that isn't the saddle of the named bond's plain splitting. Its path leads to CH₂ (on 3 W) + F (on 1 W) + H (on 3 W), in a form 0.75 eV above the lowest product found in r²SCAN+rVV10. The barrier to that one wasn't calculated.", "r²SCAN+rVV10": 0.39, "rev-vdW-DF2": 0.44, "RPBE": 1.13}, {"member": "ClF₃", "note": "A path with no barrier was found."}, {"member": "Cl₂", "note": "A path with no barrier was found."}, {"member": "HBr", "note": "A path with no barrier was found."}, {"member": "HCl", "note": "A path with no barrier was found."}, {"member": "HF", "note": "Its path leads to F (on 1 W) + H (on 3 W), in a form 0.75 eV above the lowest product found in r²SCAN+rVV10. The barrier to that one wasn't calculated.", "r²SCAN+rVV10": -0.35, "rev-vdW-DF2": -0.3, "RPBE": 0.07}, {"member": "NF₃", "note": "Its path leads to F (on 3 W) + NF₂ (on 1 W), in a form 5.73 eV above the lowest product found in r²SCAN+rVV10 (one with other fragments). The barrier to that one wasn't calculated.", "r²SCAN+rVV10": -0.46, "rev-vdW-DF2": -0.5, "RPBE": 0.21}, {"member": "SF₆", "note": "Its own record lists a doubt. Its path leads to 3 F (each on 1 W) + SF₃ (near the surface, with no covalent bond to it), in a form 2.77 eV above the lowest product found in r²SCAN+rVV10. The barrier to that one wasn't calculated.", "r²SCAN+rVV10": -0.1, "rev-vdW-DF2": -0.21, "RPBE": 0.54}, {"member": "XeF₂", "note": "A path with no barrier was found."}], "agreement": {"margin": 0.03, "all methods but RPBE": {"on_each_member's_sign": {"agree": 7, "disagree": 0}, "on_each_pair's_order": {"agree": 20, "disagree": 0, "too_close_to_tell": 1}}, "all methods": {"on_each_member's_sign": {"agree": 3, "disagree": 4}, "on_each_pair's_order": {"agree": 17, "disagree": 2, "too_close_to_tell": 2}}, "rev-vdW-DF2 against r²SCAN+rVV10": {"on_each_member's_sign": {"agree": 7, "disagree": 0}, "on_each_pair's_order": {"agree": 20, "disagree": 0, "too_close_to_tell": 1}, "mean_difference": -0.0243, "mean_absolute_difference_as_percent_of_the_mean_size": 10.7, "mean_absolute_difference_in_changes_between_members_as_percent_of_their_mean_size": 10.6}, "RPBE against r²SCAN+rVV10": {"on_each_member's_sign": {"agree": 3, "disagree": 4}, "on_each_pair's_order": {"agree": 17, "disagree": 2, "too_close_to_tell": 2}, "mean_difference": 0.59, "mean_absolute_difference_as_percent_of_the_mean_size": 103.2, "mean_absolute_difference_in_changes_between_members_as_percent_of_their_mean_size": 22.7}}}, {"quantity": "the adsorption energy, in eV", "methods_and_checks": ["Plane-wave PAW DFT on slabs in the DFT code, with no zero-point terms. A learned potential proposed the structures, r²SCAN+rVV10 converged them, and any other method is a single point on those. This sort of step hasn't been checked against measurements. Where 17 saddles from the same search were set against experiments, mostly for small molecules on silicon and metals, r²SCAN+rVV10's energy from the gas was off by 0.38 eV on average (70% of their mean size), and too low in 16. In a related check of 14 measured bonds of H, O, Cl and I atoms to metals, r²SCAN+rVV10 overbound by a mean 12% (28% in the four with a halogen), where RPBE erred by 5%. RPBE has no dispersion term, so can put a state that dispersion binds, as it does a large adsorbed molecule, far too high. The methods' agreement is therefore also counted without it."], "members": [{"member": "CCl₄", "r²SCAN+rVV10": -1.71, "rev-vdW-DF2": -1.7, "RPBE": -0.36}, {"member": "CF₄", "r²SCAN+rVV10": -0.23, "rev-vdW-DF2": -0.14, "RPBE": 0.17}, {"member": "CHF₃", "r²SCAN+rVV10": -0.27, "rev-vdW-DF2": -0.16, "RPBE": 0.23}, {"member": "CH₃Cl", "r²SCAN+rVV10": -0.74, "rev-vdW-DF2": -0.67, "RPBE": -0.05}, {"member": "CH₃F", "note": "Its own record lists a doubt. At its highest saddle the molecule is also losing an H, so that isn't the saddle of the named bond's plain splitting.", "r²SCAN+rVV10": -0.46, "rev-vdW-DF2": -0.35, "RPBE": 0.12}, {"member": "HF", "r²SCAN+rVV10": -0.44, "rev-vdW-DF2": -0.36, "RPBE": -0.05}, {"member": "NF₃", "r²SCAN+rVV10": -0.59, "rev-vdW-DF2": -0.48, "RPBE": 0.15}, {"member": "SF₆", "note": "Its own record lists a doubt.", "r²SCAN+rVV10": -0.29, "rev-vdW-DF2": -0.2, "RPBE": 0.17}], "agreement": {"margin": 0.03, "all methods but RPBE": {"on_each_member's_sign": {"agree": 8, "disagree": 0}, "on_each_pair's_order": {"agree": 25, "disagree": 0, "too_close_to_tell": 3}}, "all methods": {"on_each_member's_sign": {"agree": 3, "disagree": 5}, "on_each_pair's_order": {"agree": 19, "disagree": 2, "too_close_to_tell": 7}}, "rev-vdW-DF2 against r²SCAN+rVV10": {"on_each_member's_sign": {"agree": 8, "disagree": 0}, "on_each_pair's_order": {"agree": 25, "disagree": 0, "too_close_to_tell": 3}, "mean_difference": 0.0837, "mean_absolute_difference_as_percent_of_the_mean_size": 14.2, "mean_absolute_difference_in_changes_between_members_as_percent_of_their_mean_size": 7.3}, "RPBE against r²SCAN+rVV10": {"on_each_member's_sign": {"agree": 3, "disagree": 5}, "on_each_pair's_order": {"agree": 19, "disagree": 2, "too_close_to_tell": 7}, "mean_difference": 0.639, "mean_absolute_difference_as_percent_of_the_mean_size": 108.0, "mean_absolute_difference_in_changes_between_members_as_percent_of_their_mean_size": 67.4}}}, {"quantity": "the reaction energy, in eV", "methods_and_checks": ["Plane-wave PAW DFT on slabs in the DFT code, with no zero-point terms. A learned potential proposed the structures, r²SCAN+rVV10 converged them, and any other method is a single point on those. This sort of step hasn't been checked against measurements. Where 17 saddles from the same search were set against experiments, mostly for small molecules on silicon and metals, r²SCAN+rVV10's energy from the gas was off by 0.38 eV on average (70% of their mean size), and too low in 16. In a related check of 14 measured bonds of H, O, Cl and I atoms to metals, r²SCAN+rVV10 overbound by a mean 12% (28% in the four with a halogen), where RPBE erred by 5%. RPBE has no dispersion term, so can put a state that dispersion binds, as it does a large adsorbed molecule, far too high. The methods' agreement is therefore also counted without it. A member's note names its product. In a plain one just one of the gas's bonds has parted, no halogen has taken the site of one of the surface's anions, and no two of those have bonded. A product that has reacted further can lie far lower, and so doesn't compare with plain ones."], "members": [{"member": "CCl₄", "note": "Its path ends as CCl₃ (on 3 W) + Cl (on 3 W). It's to the lowest product found, which is at another bond or site than the path. The path's own is -3.89 eV in r²SCAN+rVV10. The lowest product found with no other bond of the gas parted is another form of CCl₃ (on 3 W) + Cl (on 3 W). At another site the product's fragments didn't hold, but parted further as DFT relaxed them, for a reaction energy of -9.07 eV in r²SCAN+rVV10.", "r²SCAN+rVV10": -4.46, "rev-vdW-DF2": -4.24, "RPBE": -2.58}, {"member": "CF₄", "note": "Its path ends as CF₃ (on 3 W) + F (on 1 W). It's to the lowest product found, which is at another bond or site than the path. The path's own is -1.35 eV in r²SCAN+rVV10. The lowest product found with no other bond of the gas parted is CF₃ (on 3 W) + F (on 3 W).", "r²SCAN+rVV10": -1.95, "rev-vdW-DF2": -1.71, "RPBE": -0.57}, {"member": "CHF₃", "note": "Its path ends as CHF₂ (on 3 W) + F (on 3 W).", "r²SCAN+rVV10": -2.03, "rev-vdW-DF2": -1.68, "RPBE": -0.6}, {"member": "CH₃Cl", "note": "Its path ends as CH₃ (on 3 W) + Cl (on 3 W). It's to the lowest product found, which is at another bond or site than the path. The path's own is -4.04 eV in r²SCAN+rVV10. The lowest product found with no other bond of the gas parted is another form of CH₃ (on 3 W) + Cl (on 3 W).", "r²SCAN+rVV10": -4.31, "rev-vdW-DF2": -3.86, "RPBE": -2.71}, {"member": "CH₃F", "note": "Its own record lists a doubt. At its highest saddle the molecule is also losing an H, so that isn't the saddle of the named bond's plain splitting. Its path ends as CH₂ (on 3 W) + F (on 1 W) + H (on 3 W). It's to the lowest product found, which is at another bond or site than the path. The path's own is -2.90 eV in r²SCAN+rVV10. The lowest product found with no other bond of the gas parted is CH₃ (on 3 W) + F (on 3 W).", "r²SCAN+rVV10": -3.65, "rev-vdW-DF2": -3.18, "RPBE": -2.2}, {"member": "ClF₃", "note": "Its own record lists a doubt. The value isn't for a plain product, since three of the gas's bonds have parted. A separate search gave no usable product with just one of the gas's bonds parted. Its path ends as Cl (on 3 W) + 3 F (each on 3 W).", "r²SCAN+rVV10": -13.71, "rev-vdW-DF2": -12.46, "RPBE": -10.77}, {"member": "Cl₂", "note": "Its path ends as 2 Cl (each on 3 W). It's to the lowest product found, which is at another bond or site than the path. The path's own is -6.23 eV in r²SCAN+rVV10. The lowest product found is another form of 2 Cl (each on 3 W).", "r²SCAN+rVV10": -6.86, "rev-vdW-DF2": -6.27, "RPBE": -5.14}, {"member": "HBr", "note": "Its path ends as Br (on 3 W) + H (on 3 W). It's to the lowest product found, which is at another bond or site than the path. The path's own is -3.70 eV in r²SCAN+rVV10. The lowest product found is another form of Br (on 3 W) + H (on 3 W).", "r²SCAN+rVV10": -3.82, "rev-vdW-DF2": -3.46, "RPBE": -2.71}, {"member": "HCl", "note": "Its path ends as Cl (on 3 W) + H (on 3 W). It's to the lowest product found, which is at another bond or site than the path. The path's own is -3.38 eV in r²SCAN+rVV10. The lowest product found is another form of Cl (on 3 W) + H (on 3 W).", "r²SCAN+rVV10": -3.63, "rev-vdW-DF2": -3.28, "RPBE": -2.52}, {"member": "HF", "note": "Its path ends as F (on 1 W) + H (on 3 W). It's to the lowest product found, which is at another bond or site than the path. The path's own is -1.96 eV in r²SCAN+rVV10. The lowest product found is F (on 3 W) + H (on 3 W).", "r²SCAN+rVV10": -2.71, "rev-vdW-DF2": -2.32, "RPBE": -1.73}, {"member": "NF₃", "note": "The value isn't for a plain product, since two of the gas's bonds have parted. Its path ends as F (on 3 W) + NF₂ (on 1 W). It's to the lowest product found, which has other fragments than the path's end. The path's own is -4.16 eV in r²SCAN+rVV10. The lowest product found in which two of the gas's bonds have parted is 2 F (each on 3 W) + NF (on 3 W). The lowest product found with just one bond parted gives -4.16 eV in r²SCAN+rVV10, but has a poor site or pose, and from a better one its fragments parted further as DFT relaxed them.", "r²SCAN+rVV10": -9.9, "rev-vdW-DF2": -9.18, "RPBE": -7.77}, {"member": "SF₆", "note": "Its own record lists a doubt. The value isn't for a plain product, since three of the gas's bonds have parted. A separate search gave no usable product with just one of the gas's bonds parted. Its path ends as 3 F (each on 1 W) + SF₃ (near the surface, with no covalent bond to it), where the SF₃ is held as a cation, with a Bader charge of +0.7. It's to the lowest product found, which is at another bond or site than the path. The path's own is -3.59 eV in r²SCAN+rVV10. The lowest product found with the same fragments as the path's end is F (on 2 W) + 2 F (each on 3 W) + SF₃ (on 1 W). DFT also met a lower product, in which more of the gas's bonds have parted, for a reaction energy of -15.56 eV in r²SCAN+rVV10.", "r²SCAN+rVV10": -6.36, "rev-vdW-DF2": -6.2, "RPBE": -4.81}, {"member": "XeF₂", "note": "Its path ends as F (on 1 W) + XeF (on 3 W). It's to the lowest product found, which is at another bond or site than the path. The path's own is -3.18 eV in r²SCAN+rVV10. The lowest product found with no other bond of the gas parted is F (on 3 W) + XeF (on 3 W).", "r²SCAN+rVV10": -3.85, "rev-vdW-DF2": -3.38, "RPBE": -2.46}], "agreement": {"margin": 0.03, "all methods but RPBE": {"on_each_member's_sign": {"agree": 13, "disagree": 0}, "on_each_pair's_order": {"agree": 75, "disagree": 0, "too_close_to_tell": 3}}, "all methods": {"on_each_member's_sign": {"agree": 13, "disagree": 0}, "on_each_pair's_order": {"agree": 71, "disagree": 3, "too_close_to_tell": 4}}, "rev-vdW-DF2 against r²SCAN+rVV10": {"on_each_member's_sign": {"agree": 13, "disagree": 0}, "on_each_pair's_order": {"agree": 75, "disagree": 0, "too_close_to_tell": 3}, "mean_difference": 0.463, "mean_absolute_difference_as_percent_of_the_mean_size": 9.0, "mean_absolute_difference_in_changes_between_members_as_percent_of_their_mean_size": 8.1}, "RPBE against r²SCAN+rVV10": {"on_each_member's_sign": {"agree": 13, "disagree": 0}, "on_each_pair's_order": {"agree": 71, "disagree": 3, "too_close_to_tell": 4}, "mean_difference": 1.59, "mean_absolute_difference_as_percent_of_the_mean_size": 30.7, "mean_absolute_difference_in_changes_between_members_as_percent_of_their_mean_size": 15.7}}}]}